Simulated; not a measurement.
{"formula": "Sn3N4", "space_group": "Fd-3m", "property": "point defect", "of": {"defect": "Si on N's site"}, "method": {"name": "r²SCAN supercell at one k-point, searched from several starting structures in PBEsol, relaxed in VASP, given its energies by single points in our DFT code, corrected for its size, and set against HSE06's band edges", "program": "VASP 6.6.1 for the supercells' structures, with our DFT code for their energies, our DFT code for the band edges and the permittivity, and pydefect 0.10.1 for the correction", "known_error": "Twenty-four acceptors' levels were 0.26 eV from measured ones on average, and mostly too deep; formation energies were 0.5 eV off for Schottky and Frenkel pairs, nearly all in halides, and a like calculation of neutral oxygen vacancies was 0.8 eV off. All those tests but the oxygen vacancies' had VASP's energies for the supercells, and not our DFT code's. The cells weren't relaxed again in our DFT code, which would usually change the energies only slightly."}, "caution": "Some of these results are doubtful; see the notes after them.", "structure": {"origin_choice": 2, "cell": {"a": 9.037}, "sites": [["Sn", "8a", 0.125, 0.125, 0.125], ["Sn", "16d", 0.5, 0.5, 0.5], ["N", "32e", 0.259, 0.259, 0.259]], "relaxed_in": "r²SCAN", "starting_structure": "a calculated one from the Materials Project"}, "values": {"host_band_gap_eV": 1.64, "stable_charges": [3, 2, 1, 0], "further_charges_may_be_stable": true, "transition_levels": [{"charges": "+3/+2", "above_valence_band_eV": 1.57, "below_conduction_band_eV": 0.07, "kind": "shallow donor"}, {"charges": "+2/+1", "above_valence_band_eV": 1.6, "below_conduction_band_eV": 0.03, "kind": "shallow donor"}, {"charges": "+1/0", "above_valence_band_eV": 1.63, "below_conduction_band_eV": 0.01, "kind": "shallow donor"}], "formation_energy_with_fermi_level_at_valence_band_top_eV": {"+3": 2.02, "+2": 3.59, "+1": 5.19, "0": 6.82}, "formation_energy_with_fermi_level_in_mid_gap_eV": null, "growth_for_these_energies": {"chemical_potentials_from_elements_at_0_K_eV": {"Si": -2.99, "N": 0.0}, "in_equilibrium_with": ["the phases into which the crystal would decompose, in its place", "solid Si₃N₄ from the Materials Project"]}}, "ground_state": {"method": "r²SCAN", "program": "our DFT code", "energy_above_hull_meV_per_atom": 89, "magnetic_order": "none"}, "notes_on_the_results": {"notes": ["Charges from +3 to −1 were calculated, in a supercell of 84 atoms whose images lie 11.1 Å apart. There, at one mean-value k-point, away from Γ, VASP relaxed 18 defect structures with PBEsol, and then, with r²SCAN, the best at each charge that the defect held. A relaxation stops, often at its first step in the second functional, once it is predicted to gain under 4 meV more in the first or 8 meV in the second, and that gain is counted. One that runs out of steps may have up to 50 meV left. The size correction (after Kumagai and Oba) uses a static permittivity of 15.4.", "Aligned by the mean electrostatic potential, HSE06's valence-band top lies 0.55 eV below r²SCAN's, and its conduction-band bottom 0.13 eV above r²SCAN's, whose gap is 0.96 eV with the supercell's settings. These values leave out spin–orbit coupling, which hardly changes the ground state's gap. Unless it is said below, a deep level stays put while those edges move, so its depth changes by that edge's shift.", "The formation energies and levels are from single points in our DFT code with r²SCAN, at the same k-point, on the structures that VASP relaxed: the perfect cell's and the defect's at charges of +3, +2, +1, 0 and −1. The elements' energies are our DFT code's too, as the chemical potentials are. The structures, the spins, the orbitals that decide which states count and the band masses are VASP's. So are r²SCAN's own gap and band edges above.", "The level (+3/+2) is shallow: no deeper state of its electron was found by a search that began in PBEsol, and a hydrogen-like model with a calculated band mass of 0.13 free-electron masses binds it by roughly 0.067 eV. The level (+2/+1) is shallow: no deeper state of its electron was found by a search that began in PBEsol, and a hydrogen-like model with a calculated band mass of 0.13 free-electron masses binds it by roughly 0.03 eV. The level (+1/0) is shallow: no deeper state of its electron was found by a search that began in PBEsol, and a hydrogen-like model with a calculated band mass of 0.13 free-electron masses binds it by under 0.01 eV.", "At a charge of +3, it has 2 N at 1.81 Å, where N had 4 Sn at 2.10 to 2.18 Å (of which 4 Sn are now 2.45 to 3.71 Å away), and lies 1.4 Å off the site.", "By these energies the crystal can't form from N₂ at 1000 K and 1 bar (−1.03 eV for N), so, of the growths that its competing phases allow, the one that needs the least of that gas is taken, whether or not it is the best. These energies put the crystal 80 meV per atom above its competing phases of other formulas, so it is taken as level with them, which narrows the chemical potentials' range or fixes them.", "These numbers aren't settled, and are only for information. In mid-gap the formation energy came out at 4.47 eV.", "With the Fermi level at the valence-band top, the formation energy is 9.98 eV at a charge of −1. By these runs that charge is never stable, and in a larger cell the defect may not keep it.", "No growth is in equilibrium with so unstable a crystal. Its own atoms' chemical potentials are on average 0.08 eV higher than those that are used, and one element's may be many times that, which would shift the formation energies, but not the levels.", "No charge more positive than +3 was calculated, though it may reach one, so a level may be missing, and the formation energy too high. Only the nearest neighbours are listed, so longer bonds may be left out.", "The remaining notes are on the crystal's structure and ground state.", "At its size, the gap in r²SCAN is typically 20 to 40% too narrow, by our tests, and can be under half the real one."]}, "run_times": {"this_property": ["Our DFT code, HSE06 single point with band energies (14 atoms, 5×5×5 k-mesh, bands at 1 k-point): 50 s on 16 vCPUs (AMD EPYC).", "Our DFT code, r²SCAN single point with band energies (14 atoms, 5×5×5 k-mesh, bands at 4 k-points): 6 s on 4 vCPUs (AMD EPYC).", "Our DFT code, r²SCAN DFPT Γ-point phonons, permittivity and Born charges with their ground state (14 atoms, 5×5×5 k-mesh, 7×7×7 k-mesh for the density and further k-points of its own for the field's response): 85 s on 4 vCPUs (AMD EPYC 9R45).", "pydefect, finite-size charge corrections, 24 runs: 2 to 4 s each on 4 vCPUs, summing to 57 s.", "Our DFT code, r²SCAN single point, 6 runs (84 atoms, 1 k-point): from 73 s to 2.4 min (spin-polarised) on 4 vCPUs (Intel Xeon), summing to 9.7 min.", "Its runs, timed or not, include those on the perfect crystal, and any on an element, but not those behind its hull of competing phases."]}}